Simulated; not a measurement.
{"formula": "YAuTe2", "space_group": "Cm", "property": "piezoelectric response", "method": {"name": "r²SCAN+rVV10, from the Berry phases and stresses of strained cells, the Born charges and the vibrations at Γ, at 0 K, with the response to a field in r²SCAN", "program": "dft", "known_error": "In our tests of r²SCAN on three crystals like wurtzite, d₃₃ was 2 to 20% from the measured one, and a soft crystal's coefficients, or those whose electrons' and atoms' parts largely cancel, can be much further off."}, "notes": ["The coefficients are the independent ones of one domain, in Voigt's notation, with x along a and y in the plane of a and b. e is for a held strain, and d for a free crystal. Both change sign in the inverted crystal.", "The values leave out spin–orbit coupling.", "The remaining notes are on the crystal's structure and ground state.", "Without spin–orbit coupling, a narrow gap in r²SCAN+rVV10 of a compound of Sb, Te, Hg or Tl can be too wide as well as too narrow.", "With spin–orbit coupling a gap in r²SCAN+rVV10 is usually too narrow, so it needn't be nearer the real one than the gap without."], "caution": "Some of these results are doubtful; see the notes after them.", "values": {"largest_longitudinal_e_C_per_m2": 0.92, "largest_longitudinal_d_pC_per_N": null, "largest_shear_d_pC_per_N": null, "size_of_hydrostatic_d_pC_per_N": 20.2, "largest_longitudinal_g_mV_m_per_N": null, "largest_thickness_coupling_k2_percent": 9.8, "largest_shear_thickness_coupling_k2_percent": null, "largest_clamped_film_e31f_C_per_m2": null, "largest_harvesting_figure_GPa": null, "e_C_per_m2": {"e11": 0.83, "e12": 0.14, "e13": 0.12, "e15": 0.11, "e24": -0.54, "e26": 0.29, "e31": -0.16, "e32": -0.46, "e33": -0.74, "e35": 0.28}, "d_pC_per_N": null, "elastic_constants_GPa": {"C11": 53.9, "C12": 18.5, "C13": 15.0, "C22": 76.4, "C23": 22.3, "C33": 62.3, "C44": 7.2, "C55": 13.9, "C66": 17.0, "C15": 11.1, "C25": 2.7, "C35": -7.9, "C46": 8.5}}, "structure": {"cell": {"a": 14.331, "b": 8.097, "c": 4.15, "beta": 105.75}, "sites": [["Y", "2a", 0, 0, 0], ["Y", "2a", 0.4165, 0, 0.9648], ["Au", "4b", 0.0662, 0.2734, 0.4915], ["Te", "2a", 0.1758, 0, 0.7424], ["Te", "2a", 0.6353, 0, 0.1261], ["Te", "4b", 0.3732, 0.2702, 0.4264]], "relaxed_in": "r²SCAN+rVV10", "starting_structure": "a calculated one from the Alexandria database"}, "ground_state": {"method": "r²SCAN+rVV10", "program": "dft", "energy_above_hull_meV_per_atom": 58, "magnetic_order": "none"}, "notes_on_the_results": {"notes": ["The longitudinal e is largest in size along (x, y, z) = (−0.29, 0.58, 0.76), at −0.92 C/m². Of that, −0.22 comes from the electrons with the atoms held, and −0.70 from the atoms' shifts.", "A plate's most nearly longitudinal thickness vibration has a coupling k² of up to 9.8%, with the plate's normal along (x, y, z) = (−0.92, 0.00, 0.39). Along it, the static permittivity with the cell held is 15.7, and the stiffness against stretching is 39 GPa. A shear thickness vibration's k² is too unsure to count as a result, since a small error in the forces would change it by more than a quarter.", "A clamped film's transverse coefficient e₃₁,f is too unsure to count as a result, since a small error in the forces would change it by more than a quarter.", "The strain coefficients d are too unsure to count one by one, since together they would change by more than a quarter with C₁₁, C₂₂, … C₆₆ each 1 GPa stiffer and the vibrations stiffer by their likely error. Most of that change comes from the elastic constants. So stiffened, the largest longitudinal d would be 58.0 pC/N, a plate's largest voltage coefficient g would be 245 mV m/N and the largest shear coefficient would be 141 pC/N. The hydrostatic coefficient, which is the polarisation that an equal pressure on all sides gives, is less sensitive, and is 20.2 pC/N in size.", "Those oversensitive figures came out as follows: the shear k² 47.3%, e₃₁,f 1.57 C/m², e₃₁,f²/ε 9.3 GPa, the largest longitudinal d 109.4 pC/N, a plate's largest g 378.7 mV m/N and the largest shear coefficient 273.6 pC/N.", "The remaining notes are on the crystal's structure and ground state.", "Another structure of this formula, one from Alexandria in space group Cm too but with its atoms arranged differently, lies 15 meV per atom below the crystal."]}, "run_times": {"this_property": ["r²SCAN+rVV10 finite-difference Γ-point phonons with their ground state (8 atoms, 192 k-points): 3.5 min on 16 vCPUs (Intel Xeon).", "r²SCAN DFPT permittivity and Born charges with their ground state (8 atoms, 192 k-points, 686-point k-mesh for the density and further k-points of its own for the field's response): 4.0 min on 16 vCPUs (Intel Xeon).", "r²SCAN+rVV10 single point with Berry-phase polarisation, 9 runs (8 atoms, 396 k-points): 10 to 41 s each on 16 vCPUs, summing to 3.6 min.", "Together these used 3.0 vCPU-hours."]}}